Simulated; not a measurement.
{"formula": "Ba2MgZn4Si3", "space_group": "P-4m2", "property": "orbital make-up of the electronic states", "method": {"name": "r²SCAN, with Löwdin's projections of the states", "program": "our DFT code", "known_error": "In our tests on 61 crystals, our DFT code and VASP agreed within 0.05 eV on a centre and 1 point on a share nine times in ten, but another choice of orbitals often changes a share by 10 to 60% of itself, and typically moves a centre by 0.1 eV, or by 0.3 for an early metal's d and 0.7 for a metal's p."}, "notes": ["Our DFT code projects the states on free atoms' orbitals, made orthogonal by Löwdin's method, and our own script averages over energy, so counts and shares are approximate.", "A shell's centre is the mean energy of the middle 80% of its filled states, over all its element's atoms, and its marks are the means around their 10% and 90% points. Its count includes its share of the bonds, so a formally empty shell has one too.", "In our tests against measurement (in arXiv:1505.05245 and arXiv:2007.11150), r²SCAN put the d states of Zn and Cd 1.6 to 3.2 eV too high.", "Energies are from the Fermi level, and states are counted down to −17 eV. A shell may have gaps between its marks, so its centre is a mean and needn't be a level. Weight in a distant band can pull a mark far out, and the centre too.", "Densities of states are of both spins, and are converged to about 5%, except beside narrow peaks and in dips. Those at the Fermi level are averaged over about 0.1 eV, so beside a steep edge they take in its tail.", "The rest of the states lies in shells that aren't named, such as most elements' outer s, or in no orbital, as between the atoms. Most metals' empty p shells aren't projected on, so their neighbours' counts and shares take in part of that weight.", "The empty d shell of Ba is projected on for the shares, and not for the counts.", "The d shell of Ba is wide enough to take in part of the neighbours' states, so its weight at the Fermi level can be too high.", "These states are calculated without spin–orbit coupling, which would split Ba 5p."], "structure": {"cell": {"a": 4.417, "c": 10.948}, "sites": [["Ba", "2g", 0, 0.5, 0.2654], ["Mg", "1a", 0, 0, 0], ["Zn", "1c", 0.5, 0.5, 0.5], ["Zn", "1d", 0, 0, 0.5], ["Zn", "2g", 0, 0.5, 0.8588], ["Si", "1b", 0.5, 0.5, 0], ["Si", "2g", 0, 0.5, 0.625]], "relaxed_in": "r²SCAN", "starting_structure": "a calculated one from the Alexandria database"}, "values": {"filled_shells": {"Ba 5p": {"electrons_per_atom": 6.0, "centre_eV": -13.37, "lower_mark_eV": -13.6, "upper_mark_eV": -12.2}, "Zn 3d": {"electrons_per_atom": 10.0, "centre_eV": -7.51, "lower_mark_eV": -7.8, "upper_mark_eV": -7.2}, "Si 3p": {"electrons_per_atom": 4.0, "centre_eV": -2.49, "lower_mark_eV": -5.9, "upper_mark_eV": -0.8}}, "states_at_the_fermi_level_per_eV_per_atom": 0.26, "mean_states_per_eV_per_atom_in_ranges_from_the_fermi_level": {"−1.5 to 0 eV": 0.4, "−0.3 to 0 eV": 0.32, "0 to 0.3 eV": 0.27, "0 to 1.5 eV": 0.27}, "shares_at_the_fermi_level_percent": {"Si 3p": 31, "Ba 5d": 30, "Zn 3d": 1, "the rest": 38}, "states_at_the_fermi_level_per_eV_per_atom_of_its_element": {"Ba 5d": 0.39, "Zn 3d": 0.009, "Si 3p": 0.27}}, "ground_state": {"method": "r²SCAN", "program": "our DFT code", "energy_above_hull_meV_per_atom": 72, "magnetic_order": "none"}, "notes_on_the_results": {"notes": ["Within 1.5 eV of the Fermi level the density of states, per eV and atom and averaged over about 0.1 eV, is highest (0.63) at the lower end of that range. Within 1.5 eV of the Fermi level it is lowest (0.16) at +0.40 eV."]}, "run_times": {"this_property": ["Our DFT code, r²SCAN single point with density of states, 2 runs (10 atoms, 256 k-points, 1,350-point k-mesh for the density of states): 21 to 32 s each on 16 vCPUs (AMD EPYC).", "Of these, the runs added for the analysis of the shells (methods run: r²SCAN) used 5.6 vCPU-minutes.", "Of these, the runs added for the analysis of the Fermi level (methods run: r²SCAN) used 8.5 vCPU-minutes.", "A calculation may also rest on runs that weren't added for it."]}}